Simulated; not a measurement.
{"formula": "Ba2Ag2CoO2Se2", "space_group": "I4/mmm", "property": "band gap and magnetic moments under pressure", "method": {"name": "r²SCAN, from cells of slightly less and more volume with the shape and atoms relaxed, at 0 K", "program": "dft", "known_error": "In our tests of r²SCAN on nine mostly stiff crystals without moments, the gap's dE/d ln V was on average 1.0 eV from the measured one and its dE/dP 7 meV per GPa, though a soft crystal's error per GPa can be many times that, and those tests say nothing of a magnet's slopes."}, "notes": ["The remaining notes are on the crystal's structure and ground state.", "r²SCAN can choose the wrong magnetic order, or give one to a crystal that really has none."], "caution": "Some of these results are doubtful; see the notes after them.", "values": {"gap_slope_with_pressure_meV_per_GPa": null, "gap_slope_with_log_volume_eV": null, "least_direct_gap_slope_with_log_volume_eV": null, "log_moment_slope_with_log_volume": null, "hydrostatic_bulk_modulus_GPa": null}, "structure": {"cell": {"a": 4.202, "c": 20.323}, "sites": [["Ag", "4d", 0, 0.5, 0.25], ["Ba", "4e", 0, 0, 0.4134], ["Co", "2a", 0, 0, 0], ["O", "4c", 0, 0.5, 0], ["Se", "4e", 0, 0, 0.1616]], "relaxed_in": "r²SCAN", "starting_structure": "a measured one from the Crystallography Open Database"}, "ground_state": {"method": "r²SCAN", "program": "dft", "energy_above_hull_meV_per_atom": 62, "band_gap_eV": 1.21, "magnetic_order": "antiferromagnetic"}, "notes_on_the_results": {"notes": ["Under pressure the cell's shape doesn't follow smoothly, so the numbers that follow may be far off, and don't count as results. With 2% less and more volume (steps of 0.02 in ln V), and the shape and atoms relaxed, in the same magnetic order, the pressure changes by +1.67 and −0.58 GPa, which is a bulk modulus of 56.2 GPa. Each 1% of volume changes a by 0.06% and c by 0.87%. The r²SCAN gap changes by +69 meV when squeezed and by −51 meV when stretched. Those make no single slope. The squeezed side alone gives a dE/d ln V of −3.47 eV and the stretched side −2.54, and neither counts as a result. The least direct gap changes by +82 meV when squeezed and by −70 meV when stretched. Those make no single slope. The squeezed side alone gives a dE/d ln V of −4.10 eV and the stretched side −3.51, and neither counts as a result. The integral of the spin density's size, which is 0.31 μB per atom, changes by +0.32% when squeezed and by +0.45% when stretched. Those make no single slope, as where the spin state changes. The squeezed side alone gives a d ln m/d ln V of −0.16 and the stretched side 0.23, and neither counts as a result.", "Its elastic constants didn't settle whether the structure is mechanically stable, and these results are for it with its symmetry kept.", "The remaining notes are on the crystal's structure and ground state.", "Without a U, the gap in r²SCAN of a compound with moments on an open d shell can be several times too narrow."]}, "run_times": {"this_property": ["r²SCAN relaxation in a fixed cell, 8 runs (18 atoms, 128 k-points, spin-polarised): from 37 s (2 steps) to 13 min (5 steps) on 16 vCPUs, summing to 44 min.", "r²SCAN single point with band energies, 3 runs (18 atoms, 128 k-points, spin-polarised): from 35 s (bands at 52 k-points) to 5.0 min (bands at 70 k-points) on 16 vCPUs, summing to 7.0 min.", "Together these used 14 vCPU-hours."]}}